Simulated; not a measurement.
{"formula": "TaCrCo", "space_group": "Imma", "property": "relaxed structure and formation energy", "method": {"name": "r²SCAN", "program": "dft", "known_error": "On magnetic metals in our tests, it missed measured formation enthalpies by 0.08 eV per atom and volumes by 2% on average. Its competing phases and elements may have used any of our builds. Put on one zero, their energies agreed within 0.13 meV per atom in nine of ten, but about one magnetic run in fifty ended in another state."}, "notes": ["A learned potential took the relaxation's first steps, and DFT finished it. No distortion of lower symmetry was looked for, except any that an order of spins or orbitals brings, so the crystal may be unstable against one.", "The values with spin–orbit coupling rest on a further run, with no atom moved and the spins started along c. All the others leave it out.", "The hull is built from a list of measured and predicted phases of these elements, in the same method. Most of those were relaxed by a learned potential and then loosely by DFT, which in a few left the potential's cell as it was.", "In our tests the cohesive energies of 22 transition metals missed by 0.4 eV per atom on average, and a compound carries its elements' errors in proportion.", "The states at the Fermi level are averaged over about 0.1 eV.", "The formation energy is relative to bcc Ta, antiferromagnetic bcc Cr and ferromagnetic fcc Co (lower in r²SCAN than its usual form).", "r²SCAN puts the magnetic metals Cr, Fe and Co too low in energy beside many of their compounds, so one that has been made can seem unstable, most of all where that element is among its competing phases. In our tests, the formation energies of CoSb, Co₂P, Zr₂Co, HfCo₂, FeGe, FeSi and Cr₃Si lay about 0.1 to 0.2 eV per atom above measured ones, but those of Pt's alloys with Cr or Fe (CrPt₃, FePt, FePt₃ and Fe₃Pt) lay about as far below.", "r²SCAN can give a metal moments that are too large, or that the real one lacks, and can choose the wrong order."], "structure": {"cell": {"a": 4.67, "b": 4.939, "c": 6.898}, "sites": [["Ta", "4e", 0, 0.25, 0.6205], ["Cr", "4c", 0.25, 0.25, 0.25], ["Co", "4a", 0, 0, 0]], "relaxed_in": "r²SCAN", "before_relaxation": {"source": "a calculated one from the Alexandria database", "space_group": "Imma", "cell": {"a": 4.701, "b": 4.911, "c": 6.887}, "sites": [["Ta", "4e", 0, 0.25, 0.6219], ["Cr", "4c", 0.25, 0.25, 0.25], ["Co", "4a", 0, 0, 0]]}}, "values": {"formation_energy_eV_per_atom": -0.022, "energy_above_hull_meV_per_atom": 116, "cohesive_energy_eV_per_atom": 5.41, "band_gap_eV": 0.0, "states_at_fermi_level_per_eV_per_atom": 0.91, "unenhanced_sommerfeld_coefficient_mJ_per_K2_per_mol_of_atoms": 2.15, "density_g_per_cm3": 12.19, "volume_Å3_per_atom": 13.26, "magnetic_order": "antiferromagnetic", "kind_of_order_is_decided_in_this_method": true, "net_moment_μB_per_formula_unit": 0.0, "formation_energy_with_spin_orbit_eV_per_atom": -0.027, "band_gap_with_spin_orbit_eV": 0.0, "states_at_fermi_level_with_spin_orbit_per_eV_per_atom": 0.93, "dimensions_of_bonding": 3, "is_polar": false, "nearest_neighbours_Å": {"Cr–Cr": 2.33, "Cr–Co": 2.42, "Ta–Co": 2.77}, "neighbours": {"Ta": "6 Co (4 at 2.77 and 2 at 2.89 Å), 6 Cr (2 at 2.81 and 4 at 2.87 Å) and 4 Ta (2 at 2.94 and 2 at 2.98 Å)", "Cr": "2 Cr at 2.33 Å, 4 Co at 2.42 Å and 6 Ta (2 at 2.81 and 4 at 2.87 Å) [icosahedron]", "Co": "4 Cr at 2.42 Å, 2 Co at 2.47 Å and 6 Ta (4 at 2.77 and 2 at 2.89 Å) [icosahedron]"}, "lowest_mixture_of_other_formulas": [{"formula": "TaCo", "space_group": "Pm-3m", "share_of_atoms": 0.667, "formation_energy_eV_per_atom": -0.207, "structure_is_from": "the Materials Project"}, {"formula": "Cr", "share_of_atoms": 0.333}], "energy_above_that_mixture_meV_per_atom": 116}, "notes_on_the_results": {"notes": ["Another structure of this formula, one from the Materials Project in space group Amm2, lies 4 meV per atom below the crystal, which counts as a tie, and has nearly the same volume."]}, "run_times": {"relaxation_and_ground_state": ["The learned potential PET-OMat, first guess at the structure, which DFT may not use (6 atoms): 9 s on 4 vCPUs (AMD EPYC).", "r²SCAN single point, 19 runs: from 8 s (6 atoms, 384 k-points, light settings) to 3.1 min (12 atoms, 192 k-points, spin-polarised, light settings) on 4 vCPUs, summing to 12 min.", "r²SCAN single point, 6 runs (spin-polarised): from 7 s (6 atoms, 384 k-points, light settings) to 28 s (6 atoms, 1,100 k-points) on 16 vCPUs (AMD EPYC), summing to 1.8 min.", "r²SCAN relaxation, 5 runs (6 atoms, spin-polarised): from 13 s (8×8×8 k-mesh, 6 steps) to 33 s (432 k-points, 7 steps) on 16 vCPUs, summing to 1.9 min.", "r²SCAN single point (12 atoms, 256 k-points, spin-polarised, light settings): 2.4 min on 16 vCPUs (AMD EPYC).", "r²SCAN single point with band energies, 2 runs (6 atoms, 1,100 k-points, bands at 654 k-points, spin-polarised): 26 to 37 s each on 16 vCPUs (AMD EPYC).", "r²SCAN single point with density of states (6 atoms, 6×6×6 k-mesh, 12×12×12 k-mesh for the density of states, spin-polarised): 15 s on 16 vCPUs (AMD EPYC).", "r²SCAN+SOC single point with density of states (6 atoms, 6×6×6 k-mesh, 12×12×12 k-mesh for the density of states): 38 s on 16 vCPUs (AMD EPYC).", "Together these used 2.9 vCPU-hours."]}}